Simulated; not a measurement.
{"title": "Selective deposition: HfCl₄ [hafnium tetrachloride] on a layer of the inhibitor SiMe₃(NMe₂) [(dimethylamino)trimethylsilane] on α-cristobalite SiO₂(101) with 4.9 single silanols per nm²", "layer": {"each_molecule_binds_by": "SiMe₃(NMe₂) + H* → SiC₃H₉* + C₂H₇N", "molecules_in_the_full_cell": 4, "molecules_per_nm2": 2.5, "note": "The layer is taken as given here, whether or not it would form and last at a process's temperature."}, "notation": "A star marks what is bound to the surface, and an inhibitor's group is written as its formula in square brackets.", "series": [{"series": "Selective deposition: HfCl₄ [hafnium tetrachloride] on a layer of SiMe₃(NMe₂) [(dimethylamino)trimethylsilane] on each surface", "what_changes": "the surface"}, {"series": "Selective deposition: each precursor on a layer of SiMe₃(NMe₂) [(dimethylamino)trimethylsilane] on α-cristobalite SiO₂(101) with 4.9 single silanols per nm²", "what_changes": "the precursor"}, {"series": "Selective deposition: HfCl₄ [hafnium tetrachloride] on a layer of each inhibitor on α-cristobalite SiO₂(101) with 4.9 single silanols per nm²", "what_changes": "the inhibitor"}], "method": {"slab": "The slab was cut from the bulk crystal, with two sheets of tetrahedra. Its lowest layers are held at the bulk's places, and their cut bonds are capped with H. Its top was annealed with the learned potential PET-MAD-S 1.6, and r²SCAN+rVV10 then chose among several forms. Learned potentials proposed the layer's packing. For this record DFT relaxed all but the 40 held atoms of the slab's 160 (Si₃₆C₁₂H₄₈O₆₄), in a periodic cell of 12.86 by 12.86 Å at 99° (1.63 nm²) that is 27.5 Å high. Those atoms and that height are the full layer's.", "dft": "Plane-wave PAW DFT, with a cutoff of 540 eV (around which the plane waves fade out), the Γ point alone, Gaussian smearing of 0.01 eV and a dipole correction. Each gas is one molecule in a box, at the same cutoff. Structures were converged on r²SCAN+rVV10's own forces, to 0.05 eV/Å, or at worst 0.1, unless a doubt says otherwise, by our optimiser, in which a learned potential only chooses the next point. Each energy is then a single point with a search for lower electronic states, magnetic ones included. The values in HSE06-D3(BJ), optB88-vdW, rev-vdW-DF2 and ωB97M-V are such single points on r²SCAN+rVV10's structures, and not those methods' own minima or saddles.", "search": "The structures were proposed by the potential PET-MAD (PET-MAD-S 1.6, learned from r²SCAN without spin), with D3(BJ) added. For binding, the whole precursor was dropped on the layer from up to 32 starts, and the lowest were briefly annealed with the layer. A reaction's own start counts as bound too, unless the potential's way in to it has a hump that would hinder it. A lower start behind such a hump is noted, or listed as a reaction if it binds by over 1.8 eV. Each search's energies count from the lowest, in DFT, of a few forms of the layer alone, among them any lower one that it had itself made. These reactions were searched, unless a note says otherwise: the sort that is fastest on the clean face and up to two others, at the roomiest places that the layer leaves, and the likeliest of a few sorts of attack on the inhibitor. For each, the precursor was lowered into the layer from up to 32 starts, held with its bonds half made, and annealed. The lowest structures were climbed to saddles, or scanned along those bonds. Where the top was low, the precursor was also drawn back out by stages, to look for a higher point on its way in. DFT then converged the best path's top and its products, but didn't follow the path between them. A saddle has a negative curvature in DFT along the reacting bonds, and may have soft unstable motions besides. Where none was reached, the top is a structure that springs held, without the springs' energy, which can lie above or below the true saddle. Where the way in has a top too, the values are for the one whose free energy at 500 K is estimated to be higher, and each rate takes whichever is higher by its own method and temperature. A second learned potential also annealed some of the best structures, and its structure is used where DFT found that clearly lower. A lower pose or path, or another reaction altogether, may exist.", "warnings": "The optimiser's points go through the program's interface for dynamics, which can warn of a trajectory's energy whenever the search jumps to an unrelated structure. A real change of electronic state at a given structure shows against its single point, and is then listed as a doubt.", "states": "All of these are r²SCAN+rVV10's, unless a key names another method. An atom's number is its place in the cell, and a bonded neighbour is any atom within about 1.3 times the sum of the covalent radii, which at a saddle can be a mere contact. Energies count from the surface before the step, with any arriving gas far away. A slab's gap and edges are those of the whole thin slab at its k-points, surface states and underside included, so they aren't the material's own. The dipole is the whole cell's, and is positive where its positive end is on top. The room above a site is the mean distance to the inhibitors' nearest heavy atom from points 1.5, 3 and 4.5 Å above it, each counted up to 6 Å. Positions are those of the precursor and the atoms that hold it, with the vacuum along +z.", "rates": "Rates are by transition-state theory, from each named method's energies on r²SCAN+rVV10's structures, with a value for each temperature. The spread is the range of the methods' logarithms. rev-vdW-DF2 and optB88-vdW are close kin, so their agreement shows little. Gases are ideal, with their translation, rigid rotation, symmetry number and spin. Vibrations from the clean face are r²SCAN+rVV10's harmonic ones for the same sort of state without the inhibitor, so they leave out any entropy that crowding takes. Estimated vibrations come from a rule of ours, which turns a gas's rigid motions into soft vibrations and is fitted to calculated ones, so their prefactors are only typical ones. On 919 calculated states, most of them outside that fit, it misses the free energy's thermal part by 12% on average (about 13-fold in a rate at 280 °C), and by far more with bulky ligands, so it's shifted to match a like calculated state where there is one. Every site is taken to cover 0.2 nm², to match the calculated one, to ignore its neighbours and to trap each molecule that strikes it while it's empty. Desorption follows from that by detailed balance. “At once” marks a constant over kT/h, about 10¹³ s⁻¹, where this theory fails and no spread is given. A reaction's rate is how fast an unreacted site is converted for good, if that were its only reaction. A product can fall back until its by-product leaves, or until a further step uses it up, which is assumed to take a second. Only the time that a site spends unreacted is counted, so a rate can exceed that step's. The rate includes the wait for a molecule, so it can't exceed the collisions, and methods that all reach that limit may still differ on the barrier. Tunnelling, other conformers and a weakly bound molecule's free gliding are left out, so the spread isn't the whole error. These are single steps on an ideal face, and not rates of growth."}, "known_errors": ["This method's transition states missed our check against measurements: r²SCAN+rVV10 put 18 of 19, mostly of small molecules on silicon and metals, lower against the gas than experiments do, and was off by 0.38 eV on average (76% of their mean size, or 3.7 decades in a rate at 250 °C), and rev-vdW-DF2 by 0.30 eV (59%). A second check judged r²SCAN+rVV10's mean errors by pass marks that we fixed beforehand. Its measurements are mostly of small molecules, and its desorptions mostly of weakly bound ones, near 200 K. The 55 free-energy barriers to desorption from metals were 22% off, mostly too high, which passes, but is no better than guessing one value for all (rev-vdW-DF2 was 30% off, mostly too low, and misses). Without Au and Ag r²SCAN+rVV10's error is 32%, which would miss. The 31 on bare oxides and graphite were 18% off, which passes (rev-vdW-DF2 was 29% off, and misses). The 20 prefactors of desorption were 1.5 decades off, mostly too high, which only just passes, but is no better than guessing one value for all. The 16 free-energy barriers to a first reaction on metals were 26% off, mostly too low, which misses (rev-vdW-DF2 was 26% off, mostly too low, and misses). The 14 free-energy barriers to a layer's decomposition on metals were 51% off, mostly too high, which misses, and is no better than guessing one value for all (rev-vdW-DF2 was 50% off, and misses). The worst was four times too high, in a perfect layer that left its fragments no free site, and 3 more layers gave no value. The 10 chances that a precursor reacts at a collision were 4.2 decades off, too high in 8, which misses, and is no better than guessing one value for all (rev-vdW-DF2 was 4.0 decades off, too high in 8, and misses). About half of those references are our estimates from the dose that saturates a face, whereas the calculation is for its best site. The 12 chances that H₂ or CH₄ reacts at a collision with a metal were 1.6 decades off, too high in 12, which passes (rev-vdW-DF2 was 1.0 decades off, too high in 10, and passes). The 43 full layers' densities were 27% off, which misses. On metals the outcome was right for 42 of 43 molecules that react on heating, and 18 of 27 that leave whole, which misses. Another 5 of its slowest cases hadn't ended. No rate was checked for a precursor of Mo, Ru or Hf, on a native oxide, or for any precursor on a layer.", "The layer is one packing in a small periodic cell, on an ideal slab, and a missing molecule repeats in every cell. A real layer has a range of gaps, and boundaries and dirt, and can spread aside to make room. A co-reactant can also change it, as by hydrolysing a silane's remaining ligands. So these numbers don't say whether a real film grows. No barrier in a layer has been checked against a measurement.", "Forty cases on layers were searched again, from another seed and with twice the effort. In r²SCAN+rVV10, 76 bound states moved by 0.06 eV on average (5% of the binding), and three were lower by 0.2 to 0.9 eV. 126 reactions' tops moved by 0.15 eV (13% of their mean distance from the gas's level): 12 were lower by 0.2 to 1.3 eV, and 14 higher by 0.2 to 1.0. So the fastest rate at 250 °C moved over a hundredfold on 17 of 75 faces. Both searches share their potentials and their rules for sites, and can miss the same path.", "Outside the rates, energies are electronic ones, extrapolated to no smearing, with no zero-point, thermal or entropy terms and no spin–orbit coupling. They hold for this slab and coverage, and the slab's size wasn't varied for this case.", "These are calculated steps on ideal slabs, and no forecast of whether or where a film grows, even where the methods agree. A rule that we built on such steps called 22 of 50 published cases of selective deposition rightly (44%), where always saying “no selectivity” gets 25."], "on_the_full_layer": {"the_layer_alone": {"room_above_the_roomiest_site_Å": 2.9, "gap_eV": {"r²SCAN+rVV10": 6.04, "HSE06-D3(BJ)": 6.81}, "band_edges_from_the_vacuum_eV": {"r²SCAN+rVV10": {"highest_filled": -6.89, "lowest_empty": -0.85}, "HSE06-D3(BJ)": {"highest_filled": -7.53, "lowest_empty": -0.72}}, "dipole_e_Å": 0.52}, "binding": {"value": {"quantity": "adsorption energy of the whole precursor, which is negative where it binds", "eV": {"r²SCAN+rVV10": -0.38, "HSE06-D3(BJ)": -0.5, "optB88-vdW": -0.51, "rev-vdW-DF2": -0.32, "ωB97M-V": -0.42}, "agreement": "The slab's 5 methods with dispersion agree on the sign, and span 0.19 eV, or 50% of r²SCAN+rVV10's value."}, "held_by": "no bond or hydrogen bond, going by distances", "shortest_distances_Å": {"its Hf to an inhibitor's H": 2.95}, "height_of_its_Hf_above_the_undisturbed_layer's_highest_heavy_atom_Å": 2.1, "bader_charge_of_the_bound_molecule_e": 0.0}, "reactions": [{"sort": "exchange of its Cl with the face's O–H", "equation": "O–H* + HfCl₄ → O–HfCl₃* + HCl"}, {"sort": "an attack across the Si–O bond that anchors the inhibitor", "equation": "O–[C₃H₉Si]* + HfCl₄ → O–HfCl₃* + [C₃H₉Si]Cl", "outcome": "DFT converged a saddle, which in the learned potential leads from the whole precursor to the products. On the way in between the inhibitors, the potential found no hump that lay above both its own top of the reaction and a level 1.1 eV under the gas.", "values": [{"quantity": "energy of the saddle, from the layer and the gas apart", "eV": {"r²SCAN+rVV10": 1.1, "HSE06-D3(BJ)": 1.12, "optB88-vdW": 1.03, "rev-vdW-DF2": 1.31, "ωB97M-V": 0.84}, "agreement": "The slab's 5 methods with dispersion agree on the sign, and span 0.47 eV, or 43% of r²SCAN+rVV10's value."}, {"quantity": "barrier, from the bound precursor to the saddle", "eV": {"r²SCAN+rVV10": 1.47, "HSE06-D3(BJ)": 1.61, "optB88-vdW": 1.54, "rev-vdW-DF2": 1.64, "ωB97M-V": 1.27}, "agreement": "The slab's 5 methods with dispersion span 0.37 eV, or 25% of r²SCAN+rVV10's value."}, {"quantity": "reaction energy with its last product in the gas, from the layer and the gas apart", "eV": {"r²SCAN+rVV10": -0.29, "HSE06-D3(BJ)": -0.33, "optB88-vdW": -0.17, "rev-vdW-DF2": -0.18, "ωB97M-V": -0.35}, "agreement": "The slab's 5 methods with dispersion agree on the sign, and span 0.18 eV, or 62% of r²SCAN+rVV10's value."}], "states": [{"state": "the reaction's top", "energy_eV": 1.1, "lengths_Å": {"Si122–Cl162": 3.42, "Hf161–O97": 2.16, "Si122–O97": 2.46, "Hf161–Cl162": 2.49}, "height_of_its_Hf_above_the_undisturbed_layer's_highest_heavy_atom_Å": -1.6, "bonded_neighbours_Å": {"O97": "Si73 1.64, Hf161 2.16", "Si122": "C131 1.84, C123 1.85, C127 1.87, Cl164 2.69", "Hf161": "O97 2.16, O103 2.22, Cl163 2.38, Cl165 2.38, Cl164 2.41, Cl162 2.49", "Cl162": "Hf161 2.49"}, "bader_charges_e": {"O97": -1.55, "Si122": 2.81, "Hf161": 2.57, "Cl162": -0.69}, "gap_eV": {"r²SCAN+rVV10": 4.28, "HSE06-D3(BJ)": 5.17}, "dipole_e_Å": -0.03}, {"state": "the surface without what leaves", "energy_eV": -0.29, "lengths_Å": {"Hf161–O97": 1.92}, "height_of_its_Hf_above_the_undisturbed_layer's_highest_heavy_atom_Å": -1.7, "bonded_neighbours_Å": {"O97": "Si73 1.62, Hf161 1.92", "Hf161": "O97 1.92, O103 2.34, Cl164 2.34, Cl165 2.35, Cl163 2.37"}, "bader_charges_e": {"O97": -1.49, "Hf161": 2.55}, "gap_eV": {"r²SCAN+rVV10": 4.71, "HSE06-D3(BJ)": 5.74}, "dipole_e_Å": -0.07}], "notes_on_the_results": {"doubts": ["In the learned potential its products didn't keep the equation's bonds while they lay together on the surface, so only their energy apart is given."]}}], "rates": {"celsius": [150, 250, 350], "gas_pressure_Pa": 10, "log10_collisions_with_a_site_per_second": [4.2, 4.1, 4.1], "the_whole_molecule": {"vibrations": "estimated", "entropy_of_adsorption_J_per_mol_K_at_250_C_and_1_bar": -164, "desorption": {"log10_rate_constant_per_second": {"r²SCAN+rVV10": ["at once", "at once", "at once"], "rev-vdW-DF2": ["at once", "at once", "at once"], "optB88-vdW": [11.7, 12.7, "at once"], "HSE06-D3(BJ)": [11.9, 12.8, "at once"], "ωB97M-V": [12.7, "at once", "at once"]}}, "log10_share_of_sites_taken_if_it_did_not_react": {"r²SCAN+rVV10": [-9.1, -9.8, -10.2], "rev-vdW-DF2": [-9.8, -10.4, -10.7], "optB88-vdW": [-7.6, -8.6, -9.2], "HSE06-D3(BJ)": [-7.7, -8.7, -9.3], "ωB97M-V": [-8.6, -9.4, -9.9], "spread": [2.2, 1.8, 1.5]}}, "reactions": [{"equation": "O–H* + HfCl₄ → O–HfCl₃* + HCl"}, {"equation": "O–[C₃H₉Si]* + HfCl₄ → O–HfCl₃* + [C₃H₉Si]Cl, where the inhibitor's group is in square brackets", "vibrations": "estimated", "over_its_transition_state_from_the_bound_molecule": {"log10_prefactor_per_second_at_250_C": 11.5, "log10_rate_constant_per_second": {"r²SCAN+rVV10": [-5.2, -2.0, 0.1], "rev-vdW-DF2": [-7.1, -3.6, -1.2], "optB88-vdW": [-6.0, -2.7, -0.4], "HSE06-D3(BJ)": [-6.8, -3.3, -1.0], "ωB97M-V": [-2.8, 0.0, 1.8], "spread": [4.3, 3.6, 3.0]}}, "log10_rate_per_site_per_second_if_it_were_the_only_reaction": {"r²SCAN+rVV10": [-14.3, -11.8, -10.1], "rev-vdW-DF2": [-17.0, -13.9, -11.9], "optB88-vdW": [-13.6, -11.2, -9.6], "HSE06-D3(BJ)": [-14.6, -12.0, -10.3], "ωB97M-V": [-11.3, -9.4, -8.1], "spread": [5.7, 4.5, 3.8]}}]}}, "on_the_layer_with_one_molecule_missing": {"the_layer_alone": {"room_above_the_roomiest_site_Å": 4.8, "gap_eV": {"r²SCAN+rVV10": 5.95, "HSE06-D3(BJ)": 6.75}, "band_edges_from_the_vacuum_eV": {"r²SCAN+rVV10": {"highest_filled": -6.94, "lowest_empty": -0.99}, "HSE06-D3(BJ)": {"highest_filled": -7.59, "lowest_empty": -0.84}}, "dipole_e_Å": 0.45}, "binding": {"value": {"quantity": "adsorption energy of the whole precursor, which is negative where it binds", "eV": {"r²SCAN+rVV10": -1.13, "HSE06-D3(BJ)": -1.23, "optB88-vdW": -1.2, "rev-vdW-DF2": -0.9, "ωB97M-V": -1.22}, "agreement": "The slab's 5 methods with dispersion agree on the sign, and span 0.33 eV, or 29% of r²SCAN+rVV10's value."}, "held_by": "bonding of its Hf to the face's O and hydrogen bonding of its Cl to the face's H", "shortest_distances_Å": {"its Cl to the face's H": 2.58, "its Hf to the face's O": 2.32}, "height_of_its_Hf_above_the_undisturbed_layer's_highest_heavy_atom_Å": -0.6, "bader_charge_of_the_bound_molecule_e": -0.03}, "reactions": [{"sort": "exchange of its Cl with the face's O–H", "equation": "O–H* + HfCl₄ → O–HfCl₃* + HCl"}, {"sort": "an attack across the Si–O bond that anchors the inhibitor", "equation": "O–[C₃H₉Si]* + HfCl₄ → O–HfCl₃* + [C₃H₉Si]Cl", "outcome": "DFT converged a saddle, which in the learned potential leads from the whole precursor to the products. On the way in between the inhibitors, the potential found no hump that lay above both its own top of the reaction and a level 1.1 eV under the gas.", "values": [{"quantity": "energy of the saddle, from the layer and the gas apart", "eV": {"r²SCAN+rVV10": 0.97, "HSE06-D3(BJ)": 1.0, "optB88-vdW": 0.9, "rev-vdW-DF2": 1.16, "ωB97M-V": 0.77}, "agreement": "The slab's 5 methods with dispersion agree on the sign, and span 0.39 eV, or 40% of r²SCAN+rVV10's value."}, {"quantity": "barrier, from the bound precursor to the saddle", "eV": {"r²SCAN+rVV10": 2.1, "HSE06-D3(BJ)": 2.23, "optB88-vdW": 2.1, "rev-vdW-DF2": 2.07, "ωB97M-V": 2.0}, "agreement": "The slab's 5 methods with dispersion span 0.23 eV, or 11% of r²SCAN+rVV10's value."}, {"quantity": "reaction energy with all the products on the surface, from the layer and the gas apart", "eV": {"r²SCAN+rVV10": -0.78, "HSE06-D3(BJ)": -0.88, "optB88-vdW": -0.86, "rev-vdW-DF2": -0.6, "ωB97M-V": -0.91}, "agreement": "The slab's 5 methods with dispersion agree on the sign, and span 0.31 eV, or 40% of r²SCAN+rVV10's value."}, {"quantity": "reaction energy with its last product in the gas, from the layer and the gas apart", "eV": {"r²SCAN+rVV10": -0.17, "HSE06-D3(BJ)": -0.17, "optB88-vdW": -0.03, "rev-vdW-DF2": -0.03, "ωB97M-V": -0.23}, "agreement": "The slab's 5 methods with dispersion agree on the sign, and span 0.20 eV, or 118% of r²SCAN+rVV10's value."}], "states": [{"state": "the reaction's top", "energy_eV": 0.97, "lengths_Å": {"Si110–Cl150": 2.64, "Hf149–O100": 2.2, "Si110–O100": 2.38, "Hf149–Cl150": 2.42}, "height_of_its_Hf_above_the_undisturbed_layer's_highest_heavy_atom_Å": -1.3, "bonded_neighbours_Å": {"O100": "Si76 1.64, Hf149 2.20", "Si110": "C115 1.84, C111 1.85, C119 1.87, Cl150 2.64", "Hf149": "O100 2.20, O106 2.26, Cl152 2.36, Cl153 2.38, Cl150 2.42, Cl151 2.48", "Cl150": "Hf149 2.42, Si110 2.64"}, "bader_charges_e": {"O100": -1.56, "Si110": 2.82, "Hf149": 2.56, "Cl150": -0.64}, "gap_eV": {"r²SCAN+rVV10": 4.43, "HSE06-D3(BJ)": 5.36}, "dipole_e_Å": -0.19}, {"state": "the products on the surface", "energy_eV": -0.78, "lengths_Å": {"Si110–Cl150": 2.1, "Hf149–O100": 1.93, "Si110–O100": 6.01, "Hf149–Cl150": 4.65}, "height_of_its_Hf_above_the_undisturbed_layer's_highest_heavy_atom_Å": -1.5, "bonded_neighbours_Å": {"O100": "Si76 1.63, Hf149 1.93", "Si110": "C111 1.85, C115 1.85, C119 1.86, Cl150 2.10", "Hf149": "O100 1.93, O106 2.32, Cl152 2.33, Cl153 2.36, Cl151 2.39", "Cl150": "Si110 2.10"}, "bader_charges_e": {"O100": -1.48, "Si110": 2.95, "Hf149": 2.55, "Cl150": -0.79}, "gap_eV": {"r²SCAN+rVV10": 4.53, "HSE06-D3(BJ)": 5.54}, "dipole_e_Å": 0.01}, {"state": "the surface without what leaves", "energy_eV": -0.17, "lengths_Å": {"Hf149–O100": 1.92}, "height_of_its_Hf_above_the_undisturbed_layer's_highest_heavy_atom_Å": -1.5, "bonded_neighbours_Å": {"O100": "Si76 1.62, Hf149 1.92", "Hf149": "O100 1.92, O106 2.34, Cl152 2.33, Cl153 2.36, Cl151 2.38"}, "bader_charges_e": {"O100": -1.48, "Hf149": 2.55}, "gap_eV": {"r²SCAN+rVV10": 4.68, "HSE06-D3(BJ)": 5.7}, "dipole_e_Å": -0.23}]}], "rates": {"celsius": [150, 250, 350], "gas_pressure_Pa": 10, "log10_collisions_with_a_site_per_second": [4.2, 4.1, 4.1], "the_whole_molecule": {"vibrations": "estimated", "entropy_of_adsorption_J_per_mol_K_at_250_C_and_1_bar": -196, "desorption": {"log10_prefactor_per_second_at_250_C": 18.1, "arrhenius_activation_energy_eV_at_250_C": {"r²SCAN+rVV10": 1.13, "rev-vdW-DF2": 0.91, "optB88-vdW": 1.21, "HSE06-D3(BJ)": 1.23, "ωB97M-V": 1.23}, "log10_rate_constant_per_second": {"r²SCAN+rVV10": [4.6, 7.2, 8.9], "rev-vdW-DF2": [7.3, 9.4, 10.8], "optB88-vdW": [3.8, 6.5, 8.4], "HSE06-D3(BJ)": [3.4, 6.2, 8.1], "ωB97M-V": [3.4, 6.3, 8.2], "spread": [3.9, 3.2, 2.7]}}, "log10_share_of_sites_taken_if_it_did_not_react": {"r²SCAN+rVV10": [-0.6, -3.1, -4.9], "rev-vdW-DF2": [-3.1, -5.3, -6.7], "optB88-vdW": [-0.1, -2.4, -4.3], "HSE06-D3(BJ)": [-0.1, -2.1, -4.1], "ωB97M-V": [-0.1, -2.2, -4.1], "spread": [3.0, 3.2, 2.6]}}, "reactions": [{"equation": "O–H* + HfCl₄ → O–HfCl₃* + HCl"}, {"equation": "O–[C₃H₉Si]* + HfCl₄ → O–HfCl₃* + [C₃H₉Si]Cl, where the inhibitor's group is in square brackets", "vibrations": "estimated", "over_its_transition_state_from_the_bound_molecule": {"log10_prefactor_per_second_at_250_C": 13.1, "log10_rate_constant_per_second": {"r²SCAN+rVV10": [-12.4, -7.6, -4.2], "rev-vdW-DF2": [-12.0, -7.2, -4.0], "optB88-vdW": [-12.5, -7.6, -4.2], "HSE06-D3(BJ)": [-14.0, -8.8, -5.3], "ωB97M-V": [-11.2, -6.6, -3.4], "spread": [2.8, 2.2, 1.9]}}, "log10_rate_per_site_per_second_if_it_were_the_only_reaction": {"r²SCAN+rVV10": [-13.0, -10.7, -9.1], "rev-vdW-DF2": [-15.2, -12.5, -10.7], "optB88-vdW": [-12.6, -10.0, -8.5], "HSE06-D3(BJ)": [-14.0, -10.9, -9.3], "ωB97M-V": [-11.3, -8.7, -7.5], "spread": [3.9, 3.8, 3.2]}}]}}, "run_times": ["annealing of the layer with the learned potential PET-MAD and D3(BJ), 2 runs (148 to 160 atoms): 389 to 411 s each on 16 vCPUs (AMD EPYC, Intel Xeon).", "search for the precursor's poses on the layer with the learned potential PET-MAD and D3(BJ), 2 runs (153 to 165 atoms): 833 to 841 s each on 16 vCPUs (AMD EPYC).", "search for the precursor's reaction in the layer with the learned potential PET-MAD and D3(BJ), 4 runs (153 to 165 atoms): 2,824 to 3,643 s each on 16 vCPUs (AMD EPYC, Intel Xeon).", "r²SCAN+rVV10 relaxation of a molecule in the DFT code, with the learned potential PET-MAD choosing the steps, 4 runs (2 to 14 atoms): 15 to 184 s each on 8 vCPUs (AMD EPYC, Intel Xeon).", "r²SCAN+rVV10 single point of a molecule in the DFT code, with a search for lower electronic states, 4 runs (2 to 14 atoms): 16 to 183 s each on 8 vCPUs (AMD EPYC, Intel Xeon).", "r²SCAN+rVV10 relaxation, with the learned potential PET-MAD choosing the steps, 18 runs (139 to 165 atoms): 38 to 249 s each on 16 vCPUs (AMD EPYC, Intel Xeon).", "anneals by molecular dynamics, and relaxations with a learned potential, and not DFT, 6 runs (153 to 165 atoms): 111 to 183 s each on one shared H100.", "r²SCAN+rVV10 single point, with a search for lower electronic states, 14 runs (139 to 165 atoms): 69 to 370 s each on 16 vCPUs (AMD EPYC, Intel Xeon).", "r²SCAN+rVV10 search for a saddle in the DFT code, with the learned potential PET-MAD choosing the steps, 6 runs (153 to 165 atoms): 63 to 464 s each on 16 vCPUs (AMD EPYC, Intel Xeon).", "rev-vdW-DF2 single point, with a search for lower electronic states, 2 runs (148 to 160 atoms): 119 to 140 s each on 16 vCPUs (AMD EPYC, Intel Xeon).", "optB88-vdW single point, with a search for lower electronic states, 2 runs (148 to 160 atoms): 53 to 60 s each on 16 vCPUs (AMD EPYC).", "HSE06-D3(BJ) single point, with a search for lower electronic states, 2 runs (148 to 160 atoms): 558 to 645 s each on 16 vCPUs (Intel Xeon).", "ωB97M-V single point, with a search for lower electronic states, 2 runs (148 to 160 atoms): 563 to 636 s each on 16 vCPUs (AMD EPYC).", "rev-vdW-DF2 single point of a molecule in the DFT code, with a search for lower electronic states, 4 runs (2 to 14 atoms): 15 to 70 s each on 8 vCPUs (AMD EPYC, Intel Xeon).", "optB88-vdW single point of a molecule in the DFT code, with a search for lower electronic states, 4 runs (2 to 14 atoms): 11 to 94 s each on 8 vCPUs (AMD EPYC, Intel Xeon).", "HSE06-D3(BJ) single point of a molecule in the DFT code, with a search for lower electronic states, 4 runs (2 to 14 atoms): 14 to 131 s each on 8 vCPUs (AMD EPYC, Intel Xeon).", "ωB97M-V single point of a molecule in the DFT code, with a search for lower electronic states, 4 runs (2 to 14 atoms): 35 to 249 s each on 8 vCPUs (AMD EPYC, Intel Xeon).", "rev-vdW-DF2 single points on 6 structures in the DFT code, with a search for lower electronic states, 2 runs (153 to 165 atoms): 364 to 2,838 s each on 16 vCPUs (AMD EPYC, Intel Xeon).", "optB88-vdW single points on 6 structures in the DFT code, with a search for lower electronic states, 2 runs (153 to 165 atoms): 675 to 949 s each on 16 vCPUs (Intel Xeon).", "HSE06-D3(BJ) single points on 6 structures in the DFT code, with a search for lower electronic states, 2 runs (153 to 165 atoms): 1,094 to 1,174 s each on 16 vCPUs (AMD EPYC).", "a run of the DFT code that needed more memory (165 atoms): 3,017 s on 16 vCPUs (AMD EPYC).", "ωB97M-V single points on 6 structures in the DFT code, with a search for lower electronic states (165 atoms): 6,339 s on 32 vCPUs (AMD EPYC).", "ωB97M-V single points on 6 structures in the DFT code, with a search for lower electronic states (153 atoms): 6,620 s on 16 vCPUs (AMD EPYC)."]}